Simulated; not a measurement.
{"formula": "Cs2SrH4", "space_group": "I4/mmm", "property": "band gap", "method": {"name": "HSE06, without phonons or spin–orbit coupling, but for the values that name the coupling", "program": "dft", "known_error": "In our tests on 150 semiconductors to which it gave 1 to 4 eV, HSE06 missed the measured gap by 0.3 eV on average, and was up to about 1 eV too narrow in ionic ones."}, "notes": ["Coordinates of k are in the reciprocal axes of the conventional cell."], "values": {"band_gap_eV": 3.84, "gap_type": "direct", "valence_top_at": "zone-boundary point k = (0.5, 0, 0.5)", "conduction_bottom_at": "zone-boundary point k = (0.5, 0, 0.5)", "least_direct_gap_eV": 3.84, "band_gap_with_spin_orbit_eV": 3.83}, "structure": {"cell": {"a": 4.78, "c": 15.642}, "sites": [["Cs", "4e", 0, 0, 0.352], ["Sr", "2a", 0, 0, 0], ["H", "4c", 0, 0.5, 0], ["H", "4e", 0, 0, 0.1577]], "relaxed_in": "r²SCAN+rVV10", "starting_structure": "a calculated one, made by putting other elements into a structure from the Materials Project or the Crystallography Open Database and relaxing it with the learned potential PET-OMat"}, "ground_state": {"method": "r²SCAN+rVV10", "program": "dft", "energy_above_hull_meV_per_atom": 23, "band_gap_eV": 3.19, "magnetic_order": "none"}, "notes_on_the_results": {"notes": ["The gap with spin–orbit coupling is HSE06's, less the 0.01 eV that the coupling takes from the gap in r²SCAN on this structure."]}, "run_times": {"this_property": ["HSE06 single point with band energies (7 atoms, 32 k-points, bands at 3 k-points): 9 s on 16 vCPUs (Intel Xeon).", "r²SCAN single point, 2 runs (7 atoms): 5 s (75 k-points) and 6 s (243 k-points) on 4 vCPUs (Intel Xeon).", "r²SCAN single point with band energies, 2 runs (7 atoms, 75 k-points): 9 s (bands at 12 k-points) and 12 s (bands at 39 k-points) on 4 vCPUs (Intel Xeon).", "r²SCAN+SOC single point with band energies (7 atoms, 75 k-points, with a search for the band edges over many further k-points): 7 s on 16 vCPUs (Intel Xeon).", "Together these used 6.4 vCPU-minutes.", "Of these, the runs added for a study of the band edges with spin–orbit coupling (methods run: r²SCAN, r²SCAN+SOC) used 4.0 vCPU-minutes.", "A calculation may also rest on runs that weren't added for it."]}}